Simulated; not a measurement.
{"fragment": "CHCHC(C)CHCH", "formula": "C6H4", "face": "HfSi(210)", "about": "Part of a network of reactions for the thermal atomic layer deposition of HfSi on itself. The slab was cut from the crystal at rev-vdW-DF2's lattice (a = 6.878, b = 3.778, c = 5.234 Å), and is 6.0 Å thick, with its lowest 42% of atoms held and Si outermost. In rev-vdW-DF2 it had the lowest surface energy of 39 endings of 9 low-index faces that aren't polar, each in its smallest cell, at chemical potentials midway between those of the film's equilibria with its two neighbouring solids. In rev-vdW-DF2's tests of this slab with Cl, CO and an adatom, a finer k-mesh than the energies' moved an energy of adsorption by up to 0.004 eV (0.2%), a wider cell (where the site was the same) by 0.009 eV (0.5%), and more held layers by 0.07 eV (4.1%), where the percentages are of those energies' mean size.", "method": "Plane-wave PAW DFT. rev-vdW-DF2 made the structures and vibrations, from starts that learned potentials proposed, and r²SCAN+rVV10, optB88-vdW and RPBE are single points on those structures. optB88-vdW is close kin to rev-vdW-DF2, so their agreement shows little, and RPBE has no dispersion, so it binds large fragments too weakly. A star marks what is adsorbed. Each fragment is alone in its cell on a clean face, where a film that grows is crowded and rough. Energies are electronic, with no zero-point energy unless they say so. The slab is Hf24Si24, with its lowest 20 atoms held, in a cell of 1.07 nm² by 22.5 Å, with a dipole correction. Its k-mesh is 2×2 shifted for structures and 3×3 for energies, which are extrapolated from a Gaussian smearing of 0.2 eV. Each energy had a search for lower electronic states. rev-vdW-DF2's also tested for a magnet, and the other methods have spin only where it found one. Free molecules and solids were relaxed in rev-vdW-DF2 too, in cells and meshes of their own, and each method has one cutoff for them and the slab. Atoms count as bonded within 1.22 times the sum of their covalent radii plus 0.1 Å, and hollows of different stacking aren't told apart. Wavenumbers are with the slab held still, so by the reduced mass the stretch of a bond to one of its atoms is too low, by up to about half where that atom is much the lighter.", "search": "The learned potential PET-MAD relaxed 112 starts, which were made by docking it at random sites. It then tried 96 changes to the lowest. Another learned potential relaxed 144 more starts. DFT relaxed 5 of the proposed structures.", "known_errors": ["Against 9 binding energies of H, O and small molecules on Ru, Rh and Ir, derived from measurements, the mean absolute error was 0.33 eV (29% of the mean size) in rev-vdW-DF2, 0.49 (43%) in r²SCAN+rVV10, 0.33 (29%) in optB88-vdW and 0.29 (25%) in RPBE. In rev-vdW-DF2, all of them were too strong. RPBE's error is mostly that of NH₃ and two alkanes, which it binds too weakly or not at all. In rev-vdW-DF2, 7 differences between them of over 0.2 eV (0.61 on average) were 25% off, and 100% had the right sign. So rev-vdW-DF2 missed our pass mark (0.2 eV and 25%, with differences under 50% off and 85% right in sign). Trends between faces are barely tested. No measured case had a halogen, a precursor or a large ligand, or was on Mo or a compound.", "A random 75 early fragments were searched again, about three times as hard and from another seed. In rev-vdW-DF2 that found a state over 0.1 eV lower (3% of a mean formation energy) in 6 of them, by at most 0.8 eV. The larger ones among them had had about 50 to 65 starts on PET-MAD, where later ones have 112."], "first_starts_that_became_something_else_on_PET-MAD": {"cyclo[C(C)CHCHCHCH]*": 7, "cyclo[C(CHCH)CCHCH]*": 2, "CH2CHC(C)CHC*": 2, "cyclo[C(CHCH)CCH(CH)]*": 1, "others": 1}, "formation_energy_eV": {"reaction": "6 CH4(g) → CHCHC(C)CHCH* + 10 H2(g)", "rev-vdW-DF2": 6.98, "r²SCAN+rVV10": 7.88, "optB88-vdW": 7.03, "RPBE": 9.13, "range": "2.15 eV, 28% of their mean size (0.90 eV without RPBE)", "signs": "agree"}, "in_rev-vdW-DF2": {"bonded": "C to 2 Hf and 1 Si; C to 1 Hf; C to 2 Hf (×2); C to 1 Hf and 1 Si (×2)", "bonds_to_the_slab_Å": {"C1–Si(s)": [2.02], "C1–Hf(s)": [2.07, 2.33], "C2–Hf(s)": [2.29], "C3–Hf(s)": [2.8, 2.86], "C5–Si(s)": [1.91], "C5–Hf(s)": [2.26], "C7–Hf(s)": [2.57, 2.68], "C9–Si(s)": [1.87], "C9–Hf(s)": [2.37]}, "own_bonds_Å": {"C1–C2": 1.44, "C2–C3": 1.43, "C3–C5": 1.45, "C2–C7": 1.47, "C7–C9": 1.45}, "bader_charge_e": -3.58, "bader_charges_e": {"C1": -1.22, "C2": -0.14, "C3": -0.14, "C5": -0.99, "C7": -0.24, "C9": -1.0}, "work_function_eV": {"clean": 4.4, "with_it": 4.28}, "d_band_centre_of_the_bonded_atoms_when_clean_eV": 1.39, "largest_move_of_a_slab_atom_Å": 0.38, "wavenumbers_cm-1": "182 196 229 304 333 368 426 464 514 558 585 605 609 647 662 769 833 900 997 1056 1129 1171 1208 1267 1328 1343 2900 2988 2996 3031", "poses_and_their_eV_above_it_on_the_structures_mesh": [["C to 2 Hf and 1 Si; C to 1 Hf; C to 2 Hf (×2); C to 1 Hf and 1 Si (×2)", 0.0], ["C to 2 Hf and 1 Si (×2); C to 1 Hf (×3); H to 1 Hf; C to 1 Hf and 1 Si", 0.12], ["C to 2 Hf and 1 Si (×2); C to 1 Hf (×3); C to 1 Hf and 1 Si; H to 1 Hf", 0.31], ["C to 2 Hf and 1 Si; C to 1 Hf; C to 1 Hf and 1 Si; C to 2 Hf; H to 1 Hf", 0.42], ["C to 2 Hf and 2 Si; C to 1 Hf; C to 1 Hf and 1 Si (×2)", 0.46]], "structure_Å": "C1 0.00 0.00 0.81; C2 0.08 1.30 1.41; C3 1.41 1.79 1.63; H4 1.53 2.74 2.18; C5 2.51 0.88 1.41; H6 3.30 0.76 2.17; C7 -1.16 2.10 1.46; H8 -1.99 1.50 1.88; C9 -1.29 3.54 1.46; H10 -1.75 4.06 2.31; Hf(s) 0.13 1.64 -0.85; Hf(s) -0.50 -1.60 -0.41; Si(s) 1.88 -0.54 0.30; Hf(s) 3.43 1.88 -0.39; Hf(s) -2.74 3.02 -0.34; Si(s) -0.51 4.53 0.09"}, "run_times": ["a search for a fragment's poses with the learned potential PET-MAD (58 atoms): 562 s on 16 vCPUs (Intel Xeon).", "relaxations with a learned potential, and not DFT (58 atoms): 16 s on one shared H100.", "rev-vdW-DF2 relaxation of a slab, 6 runs (48 to 58 atoms): 53 to 291 s each on 16 vCPUs (AMD EPYC, Intel Xeon).", "rev-vdW-DF2 single point on a slab, with a search for lower electronic states, 3 runs (48 to 58 atoms): 25 to 258 s each on 16 vCPUs (AMD EPYC, Intel Xeon).", "r²SCAN+rVV10 single point on a slab, with a search for lower electronic states, 2 runs (48 to 58 atoms): 90 to 193 s each on 16 vCPUs (AMD EPYC).", "optB88-vdW single point on a slab, with a search for lower electronic states, 2 runs (48 to 58 atoms): 50 to 52 s each on 16 vCPUs (AMD EPYC).", "RPBE single point on a slab, with a search for lower electronic states, 2 runs (48 to 58 atoms): 24 to 33 s each on 16 vCPUs (AMD EPYC).", "rev-vdW-DF2 force constants of an adsorbate by finite differences in the DFT code, 2 runs (58 atoms): 409 to 631 s each on 16 vCPUs (AMD EPYC, Intel Xeon)."]}